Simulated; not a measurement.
{"formula": "Fe3NiPt12", "space_group": "P4/mmm", "property": "magnetocrystalline anisotropy and orbital moments", "method": {"name": "r²SCAN with spin–orbit coupling, in the projected form, by second variation, summed by tetrahedra", "program": "dft", "known_error": "On 20 ferromagnetic metals in our tests, given their measured structures and orders, it had the measured easy direction for 16 and the anisotropy constant within a factor of two for 10, but another order can reverse its sign. r²SCAN has no unique form for spins that can tilt. On 60 random magnets with small cells, in the DFT code but with smearing, older PAW data and coarser k-meshes, the spin–orbit part in its multicollinear form, which we trust less, differed from the projected form's by a median of 21%, and had the other sign for 6. In the projected form, second variation came within 10% of self-consistent runs for 56 of the 58 of those that had both."}, "notes": ["With so heavy an element, second variation can be a third off a self-consistent result.", "The anisotropy is for 0 K, and includes the dipolar energy. We haven't tested the orbital moments against measurements.", "An element's sites are numbered as they come in the structure.", "The remaining notes are on the crystal's structure and ground state.", "r²SCAN puts the magnetic metals Cr, Fe and Co too low in energy beside many of their compounds, so one that has been made can seem unstable, most of all where that element is among its competing phases.", "r²SCAN can give a metal moments that are too large, or that the real one lacks, and can choose the wrong order."], "structure": {"cell": {"a": 3.885, "c": 15.47}, "sites": [["Fe", "1a", 0, 0, 0], ["Fe", "2g", 0, 0, 0.2545], ["Ni", "1b", 0, 0, 0.5], ["Pt", "1c", 0.5, 0.5, 0], ["Pt", "1d", 0.5, 0.5, 0.5], ["Pt", "2h", 0.5, 0.5, 0.2504], ["Pt", "4i", 0, 0.5, 0.1255], ["Pt", "4i", 0, 0.5, 0.375]], "relaxed_in": "r²SCAN", "starting_structure": "a calculated one from the Alexandria database"}, "values": {"anisotropy_constant_MJ_per_m3": -1.45, "anisotropy_energy_meV_per_magnetic_atom": -0.53, "easy_plane_at_right_angles_to": "c", "direction_is_clear_of_the_k_point_error": true, "field_that_turns_it_out_of_the_plane_T": 4.6, "spin_magnetisation_T": 0.79, "orbital_moments_μB": {"spins along c": {"Fe1": 0.077, "Fe2": 0.088, "Ni": 0.051, "Pt1": 0.089, "Pt2": 0.077, "Pt3": 0.077, "Pt4": 0.075, "Pt5": 0.071}, "spins along a": {"Fe1": 0.077, "Fe2": 0.076, "Ni": 0.019, "Pt1": 0.079, "Pt2": 0.062, "Pt3": 0.067, "Pt4": 0.083, "Pt5": 0.077}}}, "ground_state": {"method": "r²SCAN", "program": "dft", "energy_above_hull_meV_per_atom": 11, "magnetic_order": "ferromagnetic"}, "notes_on_the_results": {"notes": ["Spin–orbit coupling is added to the collinear state by second variation. In r²SCAN the spin moments within atomic spheres are Fe1 3.57, Fe2 3.55, Ni 0.93, Pt1 0.42, Pt2 0.33, Pt3 0.39, Pt4 0.42, Pt5 0.37 μB. The magnetic atoms are taken to be those of Fe1, Fe2 and Ni.", "The spins lie in the plane at right angles to c. Along c they cost 0.53 meV per magnetic atom more, so K = −1.45 MJ/m³, to within about 0.12 from the k-points and how they are summed.", "In meV per magnetic atom, the energy along a less that along c is made of −0.45 from spin–orbit coupling in second variation with smearing, −0.06 from removing the smearing and −0.01 from the dipolar fields between the atoms (without a sample's shape). Half the change in each element's spin–orbit energy is Fe +0.07, Ni +0.06, Pt −0.60. That splits what two elements cause together equally between them, and would add up to the first part if second order were exact.", "Orbital moments are means over a site's atoms, projected on orthogonalised (Löwdin) atomic orbitals, in second variation, and positive where parallel to the atom's spin.", "As a magnet it has no easy axis, and so no magnetic hardness.", "The dipolar part is summed over the spin density of the run without spin–orbit coupling. It leaves out each atom's field on itself, taking an atom to be all the points that lie nearest to it.", "In its projected form, r²SCAN sees the spin density only along the direction that is being tested, so a tilt of the spins away from that direction has no exchange field.", "The finest k-mesh has 5,400 points. The directions' energies are summed on it by tetrahedra, which have no smearing but converge more slowly with the k-mesh. The density, the spin and orbital moments and the elements' shares have a Gaussian smearing of 0.1 eV. The PAW data and the cutoff, of 627 eV, are the defaults of the DFT code."]}, "run_times": {"this_property": ["r²SCAN single point (16 atoms, 200 k-points, spin-polarised): 38 s on 8 vCPUs (Intel Xeon).", "NumPy and SciPy, dipolar sum over the spin density: 8 s on 8 vCPUs (Intel Xeon).", "r²SCAN single point with force-theorem magnetic anisotropy, continued from the converged state, 2 runs (16 atoms, 200 k-points, spin-polarised): 5.2 min (1,600-point k-mesh for the non-self-consistent bands) and 13 min (5,400-point k-mesh for the non-self-consistent bands) on 8 vCPUs (Intel Xeon).", "Together these used 2.5 vCPU-hours."]}}